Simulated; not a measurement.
{"formula": "Ti0.75Sn0.25S2", "space_group": "Fd-3m", "property": "random alloy", "of": {"alloy": "Ti1-xSnxS2", "x": 0.25}, "method": {"name": "r²SCAN on a special quasirandom cell of 96 atoms, at 0 K and without the entropy of mixing; the gap is HSE06's without spin–orbit coupling, self-consistent on one k-point, plus what a dense mesh adds in the end members, and with degenerate band edges averaged", "program": "The DFT code, and icet 4.0 for the arrangement", "known_error": "In our tests on 27 semiconductors to which it gave under 1 eV, HSE06 missed the measured gap by 0.2 eV on average."}, "notes": ["The distances are means over each shared site's 6 nearest atoms."], "caution": "Some of these results are doubtful; see the notes after them.", "values": {"band_gap_eV": 0.96, "band_gap_with_spin_orbit_eV": 0.93, "gap_type": null, "bowing_at_this_x_eV": null, "end_members_gaps_in_this_structure_eV": {"TiS2": 0.25, "SnS2": 2.07}, "mixing_energy_meV_per_atom": 36.1, "interaction_parameter_eV_per_shared_site": 0.578, "formation_energy_eV_per_atom": -1.196, "density_g_per_cm3": 3.44, "volume_Å3_per_atom": 20.87, "volume_above_vegards_law_percent": 1.1, "mean_nearest_neighbour_distances_Å": {"Ti–S": 2.45, "Sn–S": 2.55}}, "structure": {"origin_choice": 2, "cell": {"a": 10.006}, "sites": [[{"Ti": 0.75, "Sn": 0.25}, "16c", 0, 0, 0], ["S", "32e", 0.2469, 0.2469, 0.2469]], "relaxed_in": "r²SCAN", "starting_structure": "one between the relaxed TiS2 and SnS2, both begun in the structure of TiS2, which is a calculated one from the Materials Project"}, "ground_state": {"method": "r²SCAN", "program": "dft", "energy_above_hull_meV_per_atom": 50}, "notes_on_the_results": {"notes": ["The gap lies 0.3 eV above the line between the end members', and may be too wide by about as much, since so small a cell lacks the larger clusters that would narrow it.", "The conduction bottom has only 40% of its weight at Γ, unlike an end member's, so the gap counts as neither direct nor indirect. It may be narrower in a larger cell.", "The gap with spin–orbit coupling is HSE06's, less the 0.03 eV that the coupling takes from r²SCAN's gap in this cell.", "The bowing has no value, since a band edge is unlike the end members'. Taken as they stand, the gaps would give −1.18 eV.", "That figure is of the gap at Γ, which is 0.25 eV in TiS2 and 2.20 in SnS2.", "Among measured and predicted phases the hull is of TiS2 (P-3m1) and SnS2 (P-3m1), and lies 14 meV per atom below the end members in this structure, from which the mixing energy is taken.", "The structure is the supercell's average, in TiS2's symmetry, and the atoms lie up to 0.21 Å from its sites. A learned potential took the relaxation's first steps, and DFT finished it.", "The formation energy is relative to grey Sn, ω-Ti (lower in r²SCAN than its usual form) and orthorhombic S₈."]}, "run_times": {"this_property": ["r²SCAN single point, 5 runs (12 atoms): from 4 s (5×5×5 k-mesh, spin-polarised, light settings) to 21 s (7×7×7 k-mesh) on 4 vCPUs, summing to 52 s.", "r²SCAN relaxation (12 atoms, 6×6×6 k-mesh, 4 steps): 20 s on 4 vCPUs (AMD EPYC 7R43).", "r²SCAN single point with band energies, 3 runs (12 atoms, 6×6×6 k-mesh): from 5 s (bands at 8 k-points) to 14 s (bands at 45 k-points) on 4 vCPUs (AMD EPYC), summing to 26 s.", "r²SCAN single point with band energies (12 atoms, 6×6×6 k-mesh, bands at 133 k-points): 6 s on 16 vCPUs (AMD EPYC).", "The learned potential PET-MAD, first guess at the structure, which DFT may not use (12 atoms): 19 s on 4 vCPUs (AMD EPYC).", "r²SCAN single point, 5 runs (12 atoms): from 7 s (3×3×3 k-mesh, spin-polarised) to 8 s (4×4×4 k-mesh) on 4 vCPUs (AMD EPYC), summing to 37 s.", "r²SCAN relaxation, 3 runs (12 atoms, 3×3×3 k-mesh): from 7 s (2 steps) to 9 s (6 steps) on 4 vCPUs (AMD EPYC), summing to 24 s.", "r²SCAN relaxation (96 atoms, 2×2×2 k-mesh, 7 steps): 1.8 min on 16 vCPUs (AMD EPYC).", "r²SCAN single point with band energies, 4 runs (12 atoms): from 6 s (2×2×2 k-mesh, bands at 2 k-points) to 9 s (3×3×3 k-mesh, bands at 21 k-points) on 4 vCPUs (AMD EPYC), summing to 29 s.", "r²SCAN single point with band energies (96 atoms, 1 k-point, bands at 1 k-point): 16 s on 16 vCPUs (Intel Xeon).", "The learned potential PET-MAD, relaxations of the shaken end members, with the choice of their supercell (96 atoms): 57 s on 4 vCPUs (AMD EPYC).", "HSE06 single point with band energies, 4 runs (12 atoms, bands at 2 k-points): from 10 s (3×3×3 k-mesh) to 24 s (2×2×2 k-mesh) on 16 vCPUs (AMD EPYC), summing to 64 s.", "icet and the learned potential PET-MAD, search for a special quasirandom structure, and its relaxation to start DFT from (96 atoms): 68 s on 4 vCPUs (AMD EPYC).", "r²SCAN+SOC single point with band energies, 2 runs (12 atoms, 2×2×2 k-mesh, bands at 2 k-points): 13 to 16 s each on 4 vCPUs (AMD EPYC).", "r²SCAN+SOC single point with band energies (96 atoms, 1 k-point, bands at 1 k-point): 57 s on 16 vCPUs (AMD EPYC).", "HSE06 single point with unfolded bands (96 atoms, 1 k-point, bands at 1 k-point): 16 min on 16 vCPUs (Intel Xeon).", "Together these used 5.9 vCPU-hours.", "Its runs, timed or not, include those on its pure end members."]}}